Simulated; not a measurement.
{"material": "amorphous Si₆₉Al₂₀Zr₁₁ oxide", "nominal_atomic_percent": {"Al": 6.9, "O": 65.52, "Si": 23.79, "Zr": 3.79}, "how_its_cells_were_made": "The learned potential PET-MAD-S 1.6 cooled 6 melts of about 100 atoms (starting temperature 4100 to 4500 K) at 89 to 99 K/ps, with its pressure corrected to DFT's, to 45% of their starting temperature, and then to 300 K in a few ps. VASP, in r²SCAN+rVV10 without spin, then relaxed each glass's atoms and volume at 0 K. Springs kept the hot anions from pairing. So fast a quench leaves more disorder than a real glass has, and the composition may really crystallise or unmix.", "cell": "Number 1 of 6. One cell's values scatter about the glass's.", "atoms_in_the_cell": {"Al": 6, "O": 65, "Si": 24, "Zr": 4}, "structure": {"method": "A learned potential's quench, last relaxed in r²SCAN+rVV10 by our DFT code.", "cubic_cell_side_angstrom": 11.0, "positions_angstrom": {"Al": [[7.7, 4.71, 10.69], [7.82, 3.67, 2.62], [8.07, 6.69, 1.4], [0.59, 9.12, 5.09], [8.21, 9.88, 8.8], [5.11, 7.31, 4.58]], "O": [[4.27, 6.98, 6.09], [9.43, 8.02, 1.26], [2.36, 10.97, 8.24], [5.4, 7.8, 9.51], [6.93, 0.04, 5.73], [2.98, 10.73, 2.42], [10.23, 1.66, 4.08], [9.54, 2.83, 1.96], [8.52, 6.62, 5.86], [9.76, 6.93, 8.16], [6.38, 6.22, 4.35], [5.81, 4.64, 7.01], [3.82, 5.26, 9.31], [5.33, 2.3, 8.3], [0.54, 3.91, 3.38], [4.85, 10.75, 9.1], [6.65, 5.28, 9.49], [5.06, 2.59, 5.6], [3.37, 1.67, 9.95], [0.36, 5.04, 8.92], [3.84, 2.09, 1.77], [2.87, 1.84, 4.14], [0.61, 10.83, 5.39], [1.14, 1.7, 2.19], [2.04, 7.18, 7.54], [2.84, 2.01, 6.71], [8.18, 8.87, 7.37], [8.59, 6.98, 3.24], [5.73, 1.51, 10.93], [9.91, 9.83, 9.53], [0.34, 5.94, 5.07], [7.68, 8.87, 10.14], [2.31, 5.88, 3.2], [7.61, 4.97, 1.49], [4.88, 3.89, 0.34], [1.45, 2.71, 8.64], [8.23, 3.06, 10.65], [0.57, 9.82, 0.57], [1.8, 4.5, 6.69], [3.82, 8.99, 7.52], [9.33, 0.67, 6.36], [2.15, 4.11, 10.85], [0.75, 7.53, 10.43], [3.6, 6.02, 0.87], [10.93, 6.3, 2.48], [5.68, 0.08, 3.28], [6.47, 2.68, 2.2], [4.25, 7.55, 3.01], [0.76, 0.8, 10.02], [2.8, 9.23, 10.1], [7.64, 0.41, 8.32], [5.54, 9.01, 4.54], [9.61, 0.8, 0.3], [10.82, 3.15, 10.72], [10.76, 8.76, 3.58], [8.32, 4.47, 4.09], [6.58, 7.39, 0.97], [10.61, 8.23, 6.27], [2.34, 8.15, 1.51], [2.25, 8.56, 5.28], [7.4, 2.48, 6.72], [5.35, 9.54, 0.59], [0.27, 2.34, 6.34], [4.31, 0.11, 5.55], [8.87, 6.06, 10.77]], "Si": [[5.69, 10.6, 4.84], [2.71, 1.32, 2.61], [9.51, 2.43, 0.31], [5.28, 2.52, 1.14], [6.21, 8.39, 10.77], [3.05, 7.97, 6.53], [1.66, 8.67, 0.12], [7.94, 5.99, 4.47], [5.9, 3.06, 6.94], [0.92, 3.9, 9.84], [4.94, 1.33, 9.53], [3.64, 4.79, 10.84], [10.07, 7.65, 2.72], [3.78, 1.63, 5.45], [10.68, 10.79, 10.63], [10.93, 2.51, 2.92], [2.04, 1.21, 9.2], [3.5, 9.9, 8.78], [0.78, 5.49, 3.61], [1.59, 2.98, 6.94], [10.64, 1.06, 5.54], [3.07, 6.82, 2.14], [9.18, 7.76, 6.84], [7.8, 0.91, 6.8]], "Zr": [[5.33, 6.07, 8.38], [0.56, 6.06, 7.11], [9.81, 7.64, 10.12], [4.63, 9.63, 2.4]]}}, "density": {"method": "The volume that VASP's r²SCAN+rVV10 gave after the learned potential's quench.", "known_error": "It was 4% from the measured density (root mean square) in 45 oxide glasses and dense films.", "g_per_cm3": 2.8}, "thermal_conductivity": {"method": "Calculated by the harmonic theory of Allen and Feldman, in r²SCAN+rVV10 without spin, by our plane-wave PAW DFT code. That relaxed the cell's atoms again at its volume, to 0.003 eV/Å, and found its force constants by perturbation theory, at 500 eV and Γ. They were interpolated to 4×4×4 wavevectors, with the long-ranged forces of the Born charges. A mode's diffusivity sums its couplings to the others by the heat flux, and we gave that sum's delta function a Gaussian's standard deviation of 1.5 meV, which is four spacings of the lower half of the modes. The modes have Bose–Einstein statistics, and the structure is frozen at every temperature. Anharmonicity, the long free paths of sound waves, any electrons' heat and a film's interfaces are left out.", "known_error": "It usually reads low, and it failed its check on films. For about 55 bulk oxide glasses at room temperature, it gave a median 0.8 of the measured value, and 0.65 to 1.1 for eight in ten. About a quarter of those were measured as diffusivities, which we multiplied by our own heat capacities. For 19 oxide and nitride films the median was 0.8 too, but that range was 0.5 to 1.6, and it predicted the changes between one laboratory's films no better than assuming none. In–Zn and In–Ga–Zn oxides read 0.45 to 0.75, and no oxide of Hf or Zr could be checked. Other temperatures are nearly unchecked, and the cold values can be much lower still, as Si₃N₄'s was at 100 K.", "at_300_k_w_per_m_k": 0.849, "along_x_y_and_z_at_300_k_w_per_m_k": [0.807, 0.837, 0.902], "by_temperature_w_per_m_k": {"100 K": 0.424, "150 K": 0.589, "200 K": 0.703, "250 K": 0.786, "300 K": 0.849, "400 K": 0.935, "500 K": 0.991, "600 K": 1.03}}, "dielectric_response": {"method": "Perturbation theory in r²SCAN+rVV10 by our DFT code, on a shifted 2×2×2 mesh, with the ions' part from the harmonic modes at Γ. One soft mode can dominate that part in a cell.", "known_error": "These weren't themselves checked against measurements. In 356 oxide cells both constants were a median 2% above those of a method in VASP, whose static constant erred by about 25% against measured oxides. That one was 1.6 to 1.8 times too high for five of nine films with much La or Zr, and only 0.4 to 0.6 of the four highest measured constants, those of Nb₂O₅, SrTa₂O₆, LaLuO₃ and a bismuth borate.", "electronic_dielectric_constant": 2.53, "static_dielectric_constant": 5.61, "mean_born_charges_e": {"Al": 2.76, "O": -1.74, "Si": 3.31, "Zr": 4.29}}, "run_times": ["r²SCAN+rVV10 relaxation, perturbation theory with a field and Allen–Feldman sums in our DFT code (99 atoms): 406 s on 16 vCPUs (AMD EPYC)."]}